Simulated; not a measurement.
{"formula": "Li3Y2PuTe6", "space_group": "C2/m", "property": "magnetic ground state among collinear orders", "method": {"name": "r²SCAN+rVV10", "program": "dft", "known_error": "On compounds of Ce, Yb and the actinides in our tests, it told rightly whether a magnet has a net moment or is an antiferromagnet in 29 of 41, and gave moments to 30 of 43 that have no magnetic order."}, "notes": ["The moments are spins alone, and a site's is that within a sphere whose radius is about 0.4 of its atom's shortest bond.", "The values with spin–orbit coupling rest on a further run, with no atom moved and the spins started along c. All the others leave it out. A small change in an actinide's spin doesn't show that the coupling matters little.", "A partly filled 5f shell has several states in r²SCAN, and a calculation can end in one that is up to 0.1 eV per atom above the lowest, with another gap and another ranking of the magnetic orders.", "The moments on plutonium are the spins alone, without the orbital moment, which opposes the spin and is usually as large or larger. The real moments on plutonium, and their order, may be quite different, or they may vanish. With five 5f electrons plutonium's real moment is about 1 μB at most, and with six it is zero, so a larger spin here doesn't mean a larger real moment.", "With moments on an open 5f shell, the gap in r²SCAN+rVV10 was typically one to two thirds of HSE06's in our tests, both without spin–orbit coupling, which may narrow them."], "caution": "Some of these results are doubtful; see the notes after them.", "structure": {"cell": {"a": 7.562, "b": 13.067, "c": 7.436, "beta": 109.61}, "sites": [["Li", "2a", 0, 0, 0], ["Li", "4g", 0, 0.3332, 0], ["Y", "4h", 0, 0.1667, 0.5], ["Pu", "2d", 0, 0.5, 0.5], ["Te", "4i", 0.2461, 0, 0.757], ["Te", "8j", 0.2459, 0.1692, 0.2438]], "relaxed_in": "r²SCAN+rVV10", "starting_structure": "a calculated one from the Alexandria database"}, "values": {"magnetic_order": "antiferromagnetic", "kind_of_order_is_decided_in_this_method": false, "net_moment_μB_per_formula_unit": 0.0, "site_moments_μB": {"Pu": [4.96, -4.96]}, "with_spin_orbit": {"sizes_of_spin_moments_μB": {"Pu": 4.78}}, "without_it_on_the_same_k_points": {"sizes_of_spin_moments_μB": {"Pu": 4.96}}, "list_of_orders": [{"order": "the ground state's order (spins opposed in all of the Pu–Pu pairs at 7.44 Å and all at 7.55 Å)", "energy_meV_per_magnetic_atom": -1.0}, {"order": "spins opposed in none of the Pu–Pu pairs at 7.44 Å and all at 7.55 Å", "energy_meV_per_magnetic_atom": -0.1}, {"order": "parallel spins", "energy_meV_per_magnetic_atom": 0}, {"order": "spins opposed in all of the Pu–Pu pairs at 7.44 Å and half at 7.55 Å", "energy_meV_per_magnetic_atom": 0.3}]}, "ground_state": {"method": "r²SCAN+rVV10", "program": "dft", "energy_above_hull_meV_per_atom": 2}, "notes_on_the_results": {"notes": ["By their coarse meshes of k-points, the list's energies can be several meV off.", "The magnetic order is undecided, since the lowest states are too close to rank with confidence. One of them has a net moment of 5.0 μB per formula unit, and the values are for another. Spins are opposed in all of the Pu–Pu pairs at 7.44 Å and in 2/3 at 7.55 Å. With its spins parallel, the net moment is 5.00 μB per formula unit, which counts the spin outside the spheres too.", "This is the lowest state found from six collinear starts. The list's distances and energies, per Pu, are from rougher runs with fewer k-points, on the structure relaxed from parallel spins. With the full k-points, and relaxed only where that promised a gain, this state lies 0.9 meV per Pu below parallel spins. Relaxing this order promised next to no gain, so its structure is the one to which the parallel start relaxed. The gap depends on the order: in r²SCAN+rVV10 and on the same k-points, another state, with a net moment of 5.0 μB per formula unit, has a gap that is 0.18 eV narrower. The list leaves out further states, from +0.9 up."]}}